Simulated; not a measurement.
{"series": "The residual resistivity of silicides with V on sites of the other element, about 12 for each 100 of all the crystal's sites", "what_changes": "the host", "about": "These values are gathered from the members' own records, and the series may have further members that aren't given here. A pair of members is compared in the methods that have both. The methods disagree on it if two put it in opposite orders, each by more than any stated margin, and it's otherwise too close to tell if one is within that margin. Signs are counted likewise. A percentage is null where the mean size is within the margin. Agreement between methods doesn't show that they're right.", "quantities": [{"quantity": "the residual resistivity, in µΩ·cm", "methods_and_checks": ["The Kubo–Greenwood formula on plane-wave DFT in VASP, with our own extrapolation from an added scattering rate η to none, in three random supercells of about 200 sites, with their atoms at rest after relaxations by a learned potential and then PBEsol. The cells' scatter leaves a value unsure by several per cent or more, in all the methods alike, so close members' order is unsure. We didn't calculate whether a crystal would hold so much disorder. We compared about 680 of our results with about 3 defects for each 100 sites, in PBEsol, with the dilute limit by another method and program, which they needn't match exactly. In hosts with ample carriers, about 530 defects with no spin gave a median of 0.99 times that limit, with four fifths between 0.78 and 1.22 times, and all between 0.3 and 2.5. Another 70 weak scatterers, whose limit is under 5 µΩ·cm, gave 0.8 to 2.3 times, and 34 that were run with spin 0.2 to 1.9. In semimetals and other hosts with few carriers, 46 gave 0.1 to 3.3 times. That leaves out the cases that we call unresolved and ten whose guests lay in another place, and no larger amount was compared. The functionals share these errors, so their spread is no bound on them. This method narrowly passed its lab check on crystals. r²SCAN (or PBEsol, for three with moments) was off by a factor of 1.32 on average, where our limit for passing is 1.35, against the measured residual resistivities of 21 crystals with 2 to 26% of vacancies or solutes. It gave 0.6 to 1.3 times the measured value, but 3.5 times for one nitride whose perfect crystal is unstable. It put in the right order all ten pairs that differ only in amount, and whose measured values differ by over 20%. None had interstitials or exchanged atoms, and none was of NiAl, TiN, Ru, Mo, Rh or Ir."], "members": [{"member": "NiSi (MnP type), with 12.0 for each 100 of all its sites, which is 24% of its Ni sites", "note": "Its moments began parallel, and its electrons' spins never flip. Unaligned moments or spin–orbit coupling could raise the value. r²SCAN tends to overestimate metals' moments. A cell changed its shape by 10%, which a film's surroundings might not allow. So it may no longer have the named structure.", "PBEsol": 205.0, "r²SCAN": 221.0, "LDA": 203.0}, {"member": "TiSi2 (C54), with 11.9 for each 100 of all its sites, which is 36% of its Ti sites", "note": "In r²SCAN, PBEsol and LDA a higher range of η moves the value by over 20%.", "r²SCAN": 39.1, "PBEsol": 38.7, "LDA": 38.5}], "agreement": {"margin": 2.0, "all methods": {"on_each_member's_sign": {"agree": 2, "disagree": 0}, "on_each_pair's_order": {"agree": 1, "disagree": 0}}, "r²SCAN against PBEsol": {"on_each_member's_sign": {"agree": 2, "disagree": 0}, "on_each_pair's_order": {"agree": 1, "disagree": 0}, "mean_difference": 8.2, "mean_absolute_difference_as_percent_of_the_mean_size": 6.7, "mean_absolute_difference_in_changes_between_members_as_percent_of_their_mean_size": 9.4}, "LDA against PBEsol": {"on_each_member's_sign": {"agree": 2, "disagree": 0}, "on_each_pair's_order": {"agree": 1, "disagree": 0}, "mean_difference": -1.1, "mean_absolute_difference_as_percent_of_the_mean_size": 0.9, "mean_absolute_difference_in_changes_between_members_as_percent_of_their_mean_size": 1.1}}}]}